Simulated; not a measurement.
{"formula": "Nd3MnAlS7", "space_group": "P6_3", "property": "refractive index and optical absorption", "method": {"name": "r²SCAN by independent particles, moved to HSE06's gap, without excitons, local fields, phonons or spin–orbit coupling", "program": "our DFT code", "known_error": "We have no test on magnets or with 4f electrons held in the core, and in our tests on 54 other crystals with direct gaps over 1.2 eV, it missed the refractive index measured below the gap by 3% on average."}, "notes": ["In a magnet one shift for all transitions is crude, and those within an ion's own shell, which colour many such crystals, are missing. The 4f electrons of Nd are held in the core, so every transition from or to them is missing, and the real crystal can absorb light below these onsets.", "The onsets share the error of HSE06's gap. In our tests on eight chalcogenides of divalent manganese, HSE06 missed the measured gap by 0.3 eV on average, and was about 1 eV too narrow in the one oxide.", "Coordinates of k are in the reciprocal axes of the conventional cell.", "The remaining notes are on the crystal's structure and ground state.", "Nd is calculated as trivalent, with its 4f electrons held in the core, so their moment and levels are left out. Its PAW file is pslibrary's, regenerated with an added f projector that was set by agreement with VASP.", "r²SCAN can choose the wrong magnetic order, or give one to a crystal that really has none."], "caution": "The crystal's structure or ground state is in some doubt; see the notes after the results.", "values": {"refractive_index_at_long_wavelengths": 2.47, "electronic_permittivity": 6.11, "refractive_index_at_589_nm": 2.61, "refractive_index_at_589_nm_by_polarisation": {"across c": 2.6, "along c": 2.63}, "birefringence_at_long_wavelengths": 0.015, "birefringence_at_589_nm": 0.036, "abbe_number": 13, "onset_of_direct_absorption_at_1_per_μm_eV": 2.99, "onset_above_band_gap_eV": 0.11, "onset_of_direct_absorption_at_10_per_μm_eV": 3.42, "direct_absorption_at_589_nm_per_μm": 0, "efficiency_of_an_ideal_solar_cell_0.5_μm_thick_by_direct_absorption_percent": 4.5}, "structure": {"cell": {"a": 10.009, "c": 6.146}, "sites": [["Nd", "6c", 0.1466, 0.3774, 0], ["Mn", "2a", 0, 0, 0.3016], ["Al", "2b", "1/3", "2/3", 0.4213], ["S", "2b", "1/3", "2/3", 0.783], ["S", "6c", 0.0951, 0.2373, 0.565], ["S", "6c", 0.0981, 0.5776, 0.2735]], "relaxed_in": "r²SCAN", "starting_structure": "a calculated one from the Materials Project"}, "ground_state": {"method": "r²SCAN", "program": "our DFT code", "energy_above_hull_meV_per_atom": 0, "magnetic_order_without_4f_moments": "antiferromagnetic"}, "notes_on_the_results": {"notes": ["Every transition is moved up by 0.98 eV, which makes the least direct gap 2.99 eV, as in HSE06. The band gap in HSE06 is 2.88 eV, and without phonons nothing is absorbed between the two.", "The transition across r²SCAN's least direct gap, at a point near k = (0.29, 0.08, 0.44), is weak: its Kane energy 2|p|²/m is 0.04 eV, as a mean over polarisations (0.02 across c and 0.09 along c). The first transition at that point whose mean Kane energy is 1 eV or more lies 2.31 eV higher.", "Up to 10 eV, the mean ε₂, smoothed, has peaks of 2.6 at 3.6 eV and 10 at 6.9 eV.", "Sunlight (AM1.5G) offers 2.5 mA/cm² above the band gap of 2.88 eV, of which a film 500 nm thick on a mirror, with no reflection at its front, absorbs 1.9 by direct transitions. With only the radiative loss of a perfect absorber with that gap, a film's efficiency would be 4.5%.", "The remaining notes are on the crystal's structure and ground state.", "Without a U, the gap in r²SCAN of a compound with moments on an open d shell can be several times too narrow."]}, "run_times": {"this_property": ["Our DFT code, HSE06 single point with band energies (24 atoms, 16 k-points, bands at 2 k-points, spin-polarised): 7.1 min on 16 vCPUs (AMD EPYC).", "Our DFT code, r²SCAN single point with independent-particle optics, 2 runs (24 atoms, 96 k-points, spin-polarised): 54 s (1 k-point for the optics, 80 empty bands) and 37 min (140 empty bands) on 16 vCPUs (AMD EPYC).", "Together these used 12 vCPU-hours."]}}